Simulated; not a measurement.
{"formula": "Mg3SeS2", "space_group": "Immm", "property": "point defect", "of": {"defect": "interstitial H"}, "method": {"name": "DD-RSH-CAM supercell at one k-point, with the atoms held where r²SCAN left them after a search in PBEsol, and corrected for its size", "program": "VASP 6.6.1, with our DFT code for the band gap and the permittivities, and pydefect 0.10.1 for the correction", "known_error": "This sort of defect wasn't checked systematically, but donors' levels deeper than 0.1 eV were 0.4 eV from measured ones on average, and anion vacancies' 0.2 eV."}, "notes": ["Charges from +1 to −1 were calculated, in a supercell of 54 atoms whose images lie 11.2 Å apart. There, at one mean-value k-point, away from Γ, VASP relaxed eleven defect structures with PBEsol, and then, with r²SCAN, the best at each charge that the defect held. A relaxation stops, often at its first step in the second functional, once it is predicted to gain under 4 meV more in the first or 8 meV in the second, and that gain is counted. One that runs out of steps may have up to 50 meV left. The size correction (after Kumagai and Oba) uses a static permittivity of 15.5 to 17.0 by axis.", "VASP then ran DD-RSH-CAM on four of the defect's structures and on the perfect cell, with the atoms held. Those are the states that were stable in r²SCAN or might become so, and the hybrid hasn't tested any other charge. The valence-band top is the perfect cell's highest level, moved by r²SCAN's step from its k-point to the true top, and the gap of 3.8 eV is DD-RSH-CAM's by our DFT code. DD-RSH-CAM's share of exact exchange falls from 100% at short range to 19% at long range, which is the inverse of the crystal's electronic permittivity, and is half way between at 0.4 Å.", "Only its likeliest places were calculated, so a lower one may have been missed. Only the nearest neighbours are listed, so longer bonds may be left out.", "The remaining notes are on the crystal's structure and ground state.", "The gap in r²SCAN is typically 20 to 30% too narrow, by our tests."], "caution": "Some of these results are doubtful; see the notes after them.", "structure": {"cell": {"a": 3.74, "b": 5.302, "c": 11.236}, "sites": [["Mg", "2a", 0, 0, 0], ["Mg", "4i", 0, 0, 0.3254], ["Se", "2d", 0.5, 0, 0.5], ["S", "4j", 0.5, 0, 0.1665]], "relaxed_in": "r²SCAN", "starting_structure": "a calculated one from the Alexandria database"}, "values": {"host_band_gap_eV": 3.77, "stable_charges": null, "transition_levels": [{"charges": "+1/-1", "above_valence_band_eV": null, "below_conduction_band_eV": null}]}, "ground_state": {"method": "r²SCAN", "program": "our DFT code", "energy_above_hull_meV_per_atom": 15, "magnetic_order": "none"}, "notes_on_the_results": {"notes": ["As the Fermi level rises through the gap, the defect's charge seems to go from +1 to −1. (+1/−1) isn't settled: at a charge of 0, the study in r²SCAN, with self-interaction taken out, traps its electron, and the hybrid binds it less than that study does, and by under 0.6 eV if at all, on a structure from that study. Whatever that state's energy, the charges +1 and −1 cross 2.90 eV above the valence-band top and 0.87 eV below the conduction-band bottom, so the donor level is at least that deep. The charge of −1 may not be stable at all, since the state at a charge of 0 may lie lower.", "Counting from the valence-band top, the study from r²SCAN's energies, in HSE06's gap of 3.2 eV, has (+1/0) at 2.18 eV; (0/−1) unsettled at 2.79 eV. That puts (+1/0) 1.04 eV below HSE06's conduction-band bottom. That study's energy at a charge of 0 isn't plain r²SCAN's, whose self-interaction tends to spread a carrier. The trapped electron's energy is taken from its orbital, as calculated in the same structure without that carrier. Not all of that study's levels are settled.", "At a charge of +1, it has 1 S at 1.40 Å. At a charge of −1, it has 3 Mg at 1.83 to 2.20 Å.", "With self-interaction taken out, the study in r²SCAN traps an electron 1.04 eV from the conduction-band bottom, at a charge of 0. Methods can differ by half an eV or more on such a carrier, even on one structure.", "These further numbers aren't settled. A state at a charge of 0 isn't counted, since a carrier is bound less than in r²SCAN with its self-interaction taken out. If it is counted, then by DD-RSH-CAM's own states, at +1, 0 and −1, the metastable (+1/0) lies 0.47 eV below the conduction-band bottom."]}, "run_times": {"this_property": ["Our DFT code, r²SCAN DFPT permittivity and Born charges with their ground state (6 atoms, 135 k-points, further k-points of its own for the field's response): 29 s on 4 vCPUs (AMD EPYC).", "Our DFT code, RPA@r²SCAN dielectric matrix at one q-point with its ground state (6 atoms, 9 k-points, 1,000 empty bands, 150 eV screening cutoff): 12 s on 16 vCPUs (AMD EPYC).", "Our DFT code, DD-RSH-CAM single point (6 atoms, 72 k-points): 19 s on 16 vCPUs (AMD EPYC).", "Our DFT code, DD-RSH-CAM's screened stand-in single point with band energies (6 atoms, 72 k-points, bands at 1 k-point): 22 s on 16 vCPUs (AMD EPYC).", "Our DFT code, r²SCAN single point (6 atoms, 72 k-points): 7 s on 4 vCPUs (AMD EPYC).", "Our DFT code, HSE06 single point with band energies (6 atoms, 72 k-points, bands at 1 k-point): 22 s on 16 vCPUs (AMD EPYC).", "Our DFT code, r²SCAN single point with band energies (6 atoms, 243 k-points, bands at 4 k-points): 10 s on 4 vCPUs (AMD EPYC).", "Our DFT code, r²SCAN DFPT Γ-point phonons, permittivity and Born charges with their ground state (6 atoms, 135 k-points, further k-points of its own for the field's response): 13 s on 16 vCPUs (AMD EPYC).", "pydefect, finite-size charge corrections, 19 runs: 2 to 3 s each on 4 vCPUs, summing to 40 s.", "Its runs, timed or not, include those on the perfect crystal, and the semilocal search for the defect's structures."]}}